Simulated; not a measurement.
{"title": "Hf dissolved in RuTi", "series": ["Guests in RuTi, on the Ru site", "Guests in RuTi, on the Ti site", "Hf in intermetallic compounds, on a host atom's site"], "method": "Plane-wave PAW DFT in our DFT code, in a neutral periodic cell of the ideal crystal, of fixed size, at 0 K, with no zero-point energy or spin–orbit coupling. The learned potential PET-OMat-S 1.0 proposed starting structures, and gives none of the values. r²SCAN relaxed them with quicker settings: a 2×2×2 k-mesh, a smearing of 0.2 eV, coarser grids, larger cores for a host's late metals, and plane waves that fade out around 390 eV. r²SCAN's energies are single points at those structures, on a 5×5×5 mesh (interpolated from a coarser one) with that cutoff at 450 eV and a search for lower electronic and magnetic states, and are extrapolated from a smearing of 0.1 eV to none. PBEsol, RPBE and optB86b-vdW gave single points on the coarse mesh, with spin only where r²SCAN has moments and with those structures stretched to each one's own lattice, and take r²SCAN's correction for the mesh.", "definitions": "A solution energy is that of putting one guest atom in the crystal, and is positive where that costs energy. The guest comes from hexagonal close-packed Hf. A removed host atom goes to a reservoir at either of two limits. Each is where the host meets that pure element (hexagonal close-packed Ru; hexagonal close-packed Ti) or, if that comes first, where the other element's vacancies cost nothing. Each method has its own limits, which are named as in r²SCAN. These are outer bounds, which ignore antisites, the host's other compounds and any that the guest would form. A relaxation volume is by how much the defect would swell a free crystal, from the cell's pressure. The strain energy is roughly what that swelling would take off the solution energy, and hasn't been taken off. A route's highest saddle includes the making of any vacancy, and so is its activation energy in equilibrium, along its easiest direction. Routes and sites that aren't listed aren't compared, and may be lower.", "known_errors": "These solution energies haven't been checked against measurements. In compounds, activation energies were on average 51% off the measured ones, and 9 of 10 were too high. That misses our mark for the values. In tests, a final mesh 1.6 times as dense moved 9 solution energies by 0.03 eV on average (0.9% of their size, and 0.06 eV at most). Cells of twice the size moved 15 solution energies by 0.05 eV on average (1.4% of their size, and 0.19 eV at most). VASP in our DFT code's place moved 9 solution energies by 0.01 eV on average (0.3% of their size, and 0.03 eV at most).", "doubts": ["Some of these results are doubtful; see the notes after them."], "host": {"name": "RuTi", "structure": "CsCl type", "space_group": "Pm-3m (221)", "r²SCAN lattice constants, Å": [3.066, 3.066, 3.066], "r²SCAN bulk modulus, GPa": 229, "supercell": "108 sites, at least 13.01 Å from their images", "formation energy, eV per atom": {"r²SCAN": -0.85, "PBEsol": -0.75, "RPBE": -0.74, "optB86b-vdW": -0.76}, "r²SCAN mean Bader charges, e": {"Ru": -1.45, "Ti": 1.45}, "r²SCAN chemical potentials, in eV from the pure elements'": {"Ru-rich": {"Ru": 0.0, "Ti": -1.7}, "Ti-rich": {"Ru": -1.7, "Ti": 0.0}}}, "sites": {"on the Ru site": {"solution energy, eV": {"against pure Ru": {"r²SCAN": 3.06, "PBEsol": 2.63, "RPBE": 2.72, "optB86b-vdW": 2.59}, "Ru-rich": {"r²SCAN": 3.06, "PBEsol": 2.63, "RPBE": 2.72, "optB86b-vdW": 2.59}, "Ti-rich": {"r²SCAN": 1.36, "PBEsol": 1.12, "RPBE": 1.24, "optB86b-vdW": 1.06}}, "agreement": "r²SCAN, PBEsol, RPBE and optB86b-vdW put its value against pure Ru from 2.59 to 3.06 eV, a spread of 15% of r²SCAN's value.", "in r²SCAN": {"guest's nearest atoms' distances, Å": {"Ti": [2.73, 2.73, 2.73, 2.73, 2.73, 2.73, 2.73, 2.73], "Ru": [3.09, 3.09, 3.09, 3.09, 3.09, 3.09]}, "guest's Bader charge, e": 0.54, "guest's Bader volume, Å³": 15.7, "guest's moment, μB": 0.69, "relaxation volume, Å³": 8.3, "those distances in the perfect crystal, Å": {"Ti": [2.66, 2.66, 2.66, 2.66, 2.66, 2.66, 2.66, 2.66], "Ru": [3.07, 3.07, 3.07, 3.07, 3.07, 3.07]}, "guest's distance from the site, Å": 0.0, "largest move of a host atom, Å": 0.07, "strain energy of the fixed cell, eV": 0.03, "atoms around the guest (x y z from it, Å)": "Ti -1.57 -1.57 1.58; Ti 1.58 -1.57 1.58; Ti -1.57 1.58 1.58; Ti -1.57 -1.57 -1.58; Ti 1.57 -1.57 -1.58; Ti -1.57 1.58 -1.58; Ti 1.58 1.58 1.58; Ti 1.57 1.58 -1.58; Ru -3.09 0.00 0.00; Ru 0.00 -3.09 0.00; Ru 3.09 0.00 0.00; Ru 0.00 3.09 0.00; Ru 0.00 0.00 -3.09; Ru 0.00 0.00 3.09"}}, "on the Ti site": {"solution energy, eV": {"against pure Ti": {"r²SCAN": 0.25, "PBEsol": 0.28, "RPBE": 0.22, "optB86b-vdW": 0.25}, "Ru-rich": {"r²SCAN": -1.44, "PBEsol": -1.23, "RPBE": -1.26, "optB86b-vdW": -1.28}, "Ti-rich": {"r²SCAN": 0.25, "PBEsol": 0.28, "RPBE": 0.22, "optB86b-vdW": 0.25}}, "agreement": "r²SCAN, PBEsol, RPBE and optB86b-vdW put its value against pure Ti from 0.22 to 0.28 eV, a spread of 24% of r²SCAN's value.", "in r²SCAN": {"guest's nearest atoms' distances, Å": {"Ru": [2.7, 2.7, 2.7, 2.7, 2.7, 2.7, 2.7, 2.7], "Ti": [3.1, 3.1, 3.1, 3.1, 3.1, 3.1]}, "guest's Bader charge, e": 1.53, "guest's Bader volume, Å³": 12.0, "guest's moment, μB": 0.0, "relaxation volume, Å³": 5.2, "those distances in the perfect crystal, Å": {"Ru": [2.66, 2.66, 2.66, 2.66, 2.66, 2.66, 2.66, 2.66], "Ti": [3.07, 3.07, 3.07, 3.07, 3.07, 3.07]}, "guest's distance from the site, Å": 0.0, "largest move of a host atom, Å": 0.04, "strain energy of the fixed cell, eV": 0.01, "atoms around the guest (x y z from it, Å)": "Ru -1.56 -1.56 1.56; Ru 1.56 -1.56 1.56; Ru -1.56 1.56 1.56; Ru -1.56 -1.56 -1.56; Ru 1.56 -1.56 -1.56; Ru 1.56 1.56 1.56; Ru 1.56 1.56 -1.56; Ru -1.56 1.56 -1.56; Ti -3.10 0.00 0.00; Ti 0.00 -3.10 0.00; Ti 0.00 0.00 3.10; Ti 3.10 0.00 0.00; Ti 0.00 3.10 0.00; Ti 0.00 0.00 -3.10"}}}, "compared": {"Ru-rich": {"lowest of these sites": {"r²SCAN": "Ti site", "PBEsol": "Ti site", "RPBE": "Ti site", "optB86b-vdW": "Ti site"}, "each route's highest saddle over the guest on its lowest site, eV": {"by Ru vacancies": {"r²SCAN": 10.9, "PBEsol": 10.32, "RPBE": 9.82, "optB86b-vdW": 10.17}, "by Ti vacancies": {"r²SCAN": 4.84, "PBEsol": 4.81, "RPBE": 4.38, "optB86b-vdW": 4.51}}, "lowest of these routes": {"r²SCAN": "by Ti vacancies", "PBEsol": "by Ti vacancies", "RPBE": "by Ti vacancies", "optB86b-vdW": "by Ti vacancies"}}, "Ti-rich": {"lowest of these sites": {"r²SCAN": "Ti site", "PBEsol": "Ti site", "RPBE": "Ti site", "optB86b-vdW": "Ti site"}, "each route's highest saddle over the guest on its lowest site, eV": {"by Ru vacancies": {"r²SCAN": 5.81, "PBEsol": 5.79, "RPBE": 5.38, "optB86b-vdW": 5.58}, "by Ti vacancies": {"r²SCAN": 6.53, "PBEsol": 6.32, "RPBE": 5.86, "optB86b-vdW": 6.04}}, "lowest of these routes": {"r²SCAN": "by Ru vacancies", "PBEsol": "by Ru vacancies", "RPBE": "by Ru vacancies", "optB86b-vdW": "by Ru vacancies"}}}, "notes_on_the_results": {"doubts": ["In r²SCAN the guest and a vacancy on the Ru sites still attract by 0.31 eV when 5.31 Å apart. If that comes from the cell's size, that site's solution, binding and activation energies are off by up to as much.", "The route by Ru vacancies has doubts, which its own record lists."]}, "run_times": ["r²SCAN relaxation of the perfect supercell, in our DFT code (108 atoms): 68 s on 16 vCPUs (AMD EPYC).", "r²SCAN single points at the full cutoff, on the fine mesh with a search for lower electronic states, and on the coarse mesh, in our DFT code (108 atoms): 961 s on 16 vCPUs (AMD EPYC).", "single points in PBEsol, RPBE, optB86b-vdW, in our DFT code (108 atoms): 217 s on 8 vCPUs (AMD EPYC).", "relaxations of a reference crystal or molecule in each functional, in our DFT code, 8 runs (2 atoms): 6 to 24 s each on 8 vCPUs (AMD EPYC).", "a search for single sites' forms with the learned potential PET-OMat-S 1.0, which only proposes structures, 2 runs (108 atoms): 37 to 41 s each on 4 vCPUs (AMD EPYC).", "r²SCAN relaxations of one site, in our DFT code, 2 runs (108 atoms): 114 to 117 s each on 8 vCPUs (AMD EPYC 9755).", "r²SCAN single points at the full cutoff, on the fine mesh with a search for lower electronic states, and on the coarse mesh, in our DFT code, 2 runs (108 atoms): 42 to 53 s each on one H100.", "single points in PBEsol, RPBE, optB86b-vdW, in our DFT code, 2 runs (108 atoms): 12 to 40 s each on one H100."]}